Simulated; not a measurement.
{"material": "amorphous Hf₀.₆La₀.₄O₁.₈ on GaN", "family": "amorphous insulators on GaN and silicon carbide", "design": {"channel": "GaN", "host": "Hf", "guest": "La", "share": 0.4, "nitrogen": 0}, "what": "one periodic stack of amorphous Hf₀.₆La₀.₄O₁.₈ and GaN(0001), with two interfaces", "formula": "Ga120Hf21La14H18N120O72", "method": "Quenched from the melt with the learned potential PET-MAD, and partly relaxed in r²SCAN with the channel's inner planes held. The barriers use this stack's line-up, HSE06 edges for the channel, and dielectric-dependent PBE0 edges for the vibrating glass. The channel is two mirrored halves, whose backs are capped with hydrogen and face each other across a gap.", "check_against_measurements": {"summary": "Barriers for holes were compared with 18 photoemission values from three groups, mostly of simple oxides on GaN. A change of insulator within one group's values was 0.63 eV off, against 1.03 eV for predicting no change, but among the metal oxides alone it was hardly better than predicting no change. Barriers for electrons failed the same check (1.6 eV off, no better than no change), and oxynitrides, the interface's own dipole and the other properties are unchecked.", "properties": {"barrier for holes": {"bar": "missed, with an error in a change of 0.63 eV, where 0.5 was allowed and predicting no change gives 1.03", "least_change_taken_as_resolved": "0.65 eV"}}, "failed": {"barrier for electrons": "an error in a change of 1.63 eV, against a bar of 0.50 and 1.60 for predicting no change"}}, "known_limit": "Against 12 measured cases on GaN and SiC, ten of this method's conduction edges were within about 0.8 eV, as often high as low. MgO's was about 3 eV too low, and that of an oxide of Al and Ti 1.5 eV too high. So a change in the barrier for electrons between insulators was no better than predicting none.", "caveats": ["By our own rule, a cell is partly crystallised if its cations' strongest Bragg peak is over half a perfect crystal's. Glassy ones have 0.15 to 0.4 of it, and some lie between.", "The hybrid's gaps of these glasses can miss those of real films by about 2 eV either way. Silica's is 9.9 eV against a measured 8.9 (Afanas'ev and Stesmans, 2000), and MgO's barriers on GaN are 2.3 eV for holes and 0.1 for electrons, against a measured 1.2 and 2.8 (Supardan and colleagues, 2019)."], "against_photoemission": "This very pair wasn't compared. In the check's HfO₂ on GaN, the barrier for holes is 0.31 eV above the median of 2 series of measurements (whose values span 1.3 eV). This design may miss by another amount.", "quench_ps": 13.8, "partly_crystallised": false, "strongest_bragg_peak_of_the_cations": 0.318, "barriers_ev": {"electrons": 1.595, "holes": 1.085}, "r2scan_gap_at_one_k_point_ev": 2.244, "largest_force_left_ev_angstrom": 0.115, "structure_from_learned_potential": {"lattice_angstrom": [[9.567, 5.524, 0.0], [-9.567, 5.524, 0.0], [0.0, 0.0, 45.497]], "sites_fractional": [["Ga", 0.9937, 0.4942, 0.6181], ["Ga", 0.1693, 0.833, 0.6192], ["Ga", 0.9981, 0.9988, 0.6145], ["Ga", 0.1614, 0.3331, 0.6175], ["Ga", 0.33, 0.6662, 0.6164], ["Ga", 0.3285, 0.1688, 0.6165], ["Ga", 0.5006, 0.4963, 0.6182], ["Ga", 0.6627, 0.8323, 0.617], ["Ga", 0.4975, 0.0004, 0.6072], ["Ga", 0.663, 0.3338, 0.6167], ["Ga", 0.8353, 0.6702, 0.6167], ["Ga", 0.8329, 0.1633, 0.6171], ["N", 0.1605, 0.6624, 0.6038], ["N", 0.3308, 0.002, 0.6019], ["N", 0.1635, 0.169, 0.6022], ["N", 0.3333, 0.499, 0.6037], ["N", 0.497, 0.8325, 0.6014], ["N", 0.4978, 0.3312, 0.602], ["N", 0.6648, 0.6661, 0.6036], ["N", 0.829, 0.9976, 0.6017], ["N", 0.6675, 0.168, 0.6032], ["N", 0.8305, 0.4988, 0.6029], ["N", 0.0042, 0.8333, 0.6026], ["N", 0.9949, 0.331, 0.6025], ["Ga", 0.1652, 0.6659, 0.5604], ["Ga", 0.3302, 0.0, 0.5586], ["Ga", 0.1662, 0.1676, 0.5595], ["Ga", 0.3335, 0.4992, 0.5604], ["Ga", 0.4999, 0.831, 0.5583], ["Ga", 0.4998, 0.3335, 0.5596], ["Ga", 0.6663, 0.6661, 0.5602], ["Ga", 0.8327, 0.9997, 0.5594], ["Ga", 0.6695, 0.1694, 0.5588], ["Ga", 0.8337, 0.5003, 0.56], ["Ga", 0.0007, 0.8329, 0.5598], ["Ga", 1.0, 0.3336, 0.5598], ["N", 0.0, 0.5, 0.5455], ["N", 0.1667, 0.8333, 0.5455], ["N", 0.0, 0.0, 0.5455], ["N", 0.1667, 0.3333, 0.5455], ["N", 0.3333, 0.6667, 0.5455], ["N", 0.3333, 0.1667, 0.5455], ["N", 0.5, 0.5, 0.5455], ["N", 0.6667, 0.8333, 0.5455], ["N", 0.5, 0.0, 0.5455], ["N", 0.6667, 0.3333, 0.5455], ["N", 0.8333, 0.6667, 0.5455], ["N", 0.8333, 0.1667, 0.5455], ["Ga", 0.0, 0.5, 0.5025], ["Ga", 0.1667, 0.8333, 0.5025], ["Ga", 0.0, 0.0, 0.5025], ["Ga", 0.1667, 0.3333, 0.5025], ["Ga", 0.3333, 0.6667, 0.5025], ["Ga", 0.3333, 0.1667, 0.5025], ["Ga", 0.5, 0.5, 0.5025], ["Ga", 0.6667, 0.8333, 0.5025], ["Ga", 0.5, 0.0, 0.5025], ["Ga", 0.6667, 0.3333, 0.5025], ["Ga", 0.8333, 0.6667, 0.5025], ["Ga", 0.8333, 0.1667, 0.5025], ["N", 0.1667, 0.6667, 0.4885], ["N", 0.3333, 1.0, 0.4885], ["N", 0.1667, 0.1667, 0.4885], ["N", 0.3333, 0.5, 0.4885], ["N", 0.5, 0.8333, 0.4885], ["N", 0.5, 0.3333, 0.4885], ["N", 0.6667, 0.6667, 0.4885], ["N", 0.8333, 1.0, 0.4885], ["N", 0.6667, 0.1667, 0.4885], ["N", 0.8333, 0.5, 0.4885], ["N", 0.0, 0.8333, 0.4885], ["N", 1.0, 0.3333, 0.4885], ["Ga", 0.1667, 0.6667, 0.4454], ["Ga", 0.3333, 1.0, 0.4454], ["Ga", 0.1667, 0.1667, 0.4454], ["Ga", 0.3333, 0.5, 0.4454], ["Ga", 0.5, 0.8333, 0.4454], ["Ga", 0.5, 0.3333, 0.4454], ["Ga", 0.6667, 0.6667, 0.4454], ["Ga", 0.8333, 1.0, 0.4454], ["Ga", 0.6667, 0.1667, 0.4454], ["Ga", 0.8333, 0.5, 0.4454], ["Ga", 0.0, 0.8333, 0.4454], ["Ga", 1.0, 0.3333, 0.4454], ["N", 0.0, 0.5, 0.4314], ["N", 0.1667, 0.8333, 0.4314], ["N", 0.0, 0.0, 0.4314], ["N", 0.1667, 0.3333, 0.4314], ["N", 0.3333, 0.6667, 0.4314], ["N", 0.3333, 0.1667, 0.4314], ["N", 0.5, 0.5, 0.4314], ["N", 0.6667, 0.8333, 0.4314], ["N", 0.5, 0.0, 0.4314], ["N", 0.6667, 0.3333, 0.4314], ["N", 0.8333, 0.6667, 0.4314], ["N", 0.8333, 0.1667, 0.4314], ["Ga", 0.0, 0.5, 0.3884], ["Ga", 0.1667, 0.8333, 0.3884], ["Ga", 0.0, 0.0, 0.3884], ["Ga", 0.1667, 0.3333, 0.3884], ["Ga", 0.3333, 0.6667, 0.3884], ["Ga", 0.3333, 0.1667, 0.3884], ["Ga", 0.5, 0.5, 0.3884], ["Ga", 0.6667, 0.8333, 0.3884], ["Ga", 0.5, 0.0, 0.3884], ["Ga", 0.6667, 0.3333, 0.3884], ["Ga", 0.8333, 0.6667, 0.3884], ["Ga", 0.8333, 0.1667, 0.3884], ["N", 0.1667, 0.6667, 0.3743], ["N", 0.3333, 1.0, 0.3743], ["N", 0.1667, 0.1667, 0.3743], ["N", 0.3333, 0.5, 0.3743], ["N", 0.5, 0.8333, 0.3743], ["N", 0.5, 0.3333, 0.3743], ["N", 0.6667, 0.6667, 0.3743], ["N", 0.8333, 1.0, 0.3743], ["N", 0.6667, 0.1667, 0.3743], ["N", 0.8333, 0.5, 0.3743], ["N", 0.0, 0.8333, 0.3743], ["N", 1.0, 0.3333, 0.3743], ["H", 0.3333, 1.0, 0.3519], ["H", 0.1667, 0.1667, 0.3519], ["H", 0.3333, 0.5, 0.3519], ["H", 0.5, 0.8333, 0.3519], ["H", 0.6667, 0.6667, 0.3519], ["H", 0.6667, 0.1667, 0.3519], ["H", 0.8333, 0.5, 0.3519], ["H", 0.0, 0.8333, 0.3519], ["H", 1.0, 0.3333, 0.3519], ["Ga", 0.0084, 0.5032, 0.9987], ["Ga", 0.1766, 0.8299, 0.0013], ["Ga", 0.9977, 0.002, 0.9995], ["Ga", 0.1626, 0.3305, 0.0002], ["Ga", 0.3372, 0.6604, 0.0001], ["Ga", 0.3304, 0.1672, 0.0005], ["Ga", 0.5059, 0.5012, 0.9995], ["Ga", 0.6639, 0.8334, 0.0014], ["Ga", 0.4976, 0.003, 0.0016], ["Ga", 0.6673, 0.3341, 0.9985], ["Ga", 0.8418, 0.6684, 0.9972], ["Ga", 0.8289, 0.1654, 0.0011], ["N", 0.1717, 0.6631, 0.0152], ["N", 0.3328, 0.0026, 0.0151], ["N", 0.164, 0.1653, 0.0143], ["N", 0.3349, 0.4934, 0.0141], ["N", 0.4968, 0.8335, 0.0144], ["N", 0.5014, 0.3329, 0.0137], ["N", 0.6739, 0.6695, 0.0132], ["N", 0.8317, 0.9996, 0.0145], ["N", 0.666, 0.1692, 0.0146], ["N", 0.837, 0.5003, 0.0121], ["N", 0.0065, 0.8359, 0.0121], ["N", 0.9969, 0.3326, 0.0138], ["Ga", 0.1672, 0.6657, 0.0575], ["Ga", 0.3332, 0.0005, 0.0576], ["Ga", 0.1664, 0.1665, 0.0571], ["Ga", 0.3336, 0.4989, 0.057], ["Ga", 0.499, 0.8331, 0.0573], ["Ga", 0.5005, 0.3334, 0.0567], ["Ga", 0.6681, 0.6667, 0.0566], ["Ga", 0.8335, 0.0001, 0.0574], ["Ga", 0.6668, 0.1677, 0.0573], ["Ga", 0.834, 0.5001, 0.056], ["Ga", 0.0006, 0.8336, 0.0562], ["Ga", 0.9998, 0.3338, 0.0569], ["N", 0.0, 0.5, 0.0712], ["N", 0.1667, 0.8333, 0.0712], ["N", 0.0, 0.0, 0.0712], ["N", 0.1667, 0.3333, 0.0712], ["N", 0.3333, 0.6667, 0.0712], ["N", 0.3333, 0.1667, 0.0712], ["N", 0.5, 0.5, 0.0712], ["N", 0.6667, 0.8333, 0.0712], ["N", 0.5, 0.0, 0.0712], ["N", 0.6667, 0.3333, 0.0712], ["N", 0.8333, 0.6667, 0.0712], ["N", 0.8333, 0.1667, 0.0712], ["Ga", 0.0, 0.5, 0.1142], ["Ga", 0.1667, 0.8333, 0.1142], ["Ga", 0.0, 0.0, 0.1142], ["Ga", 0.1667, 0.3333, 0.1142], ["Ga", 0.3333, 0.6667, 0.1142], ["Ga", 0.3333, 0.1667, 0.1142], ["Ga", 0.5, 0.5, 0.1142], ["Ga", 0.6667, 0.8333, 0.1142], ["Ga", 0.5, 0.0, 0.1142], ["Ga", 0.6667, 0.3333, 0.1142], ["Ga", 0.8333, 0.6667, 0.1142], ["Ga", 0.8333, 0.1667, 0.1142], ["N", 0.1667, 0.6667, 0.1282], ["N", 0.3333, 1.0, 0.1282], ["N", 0.1667, 0.1667, 0.1282], ["N", 0.3333, 0.5, 0.1282], ["N", 0.5, 0.8333, 0.1282], ["N", 0.5, 0.3333, 0.1282], ["N", 0.6667, 0.6667, 0.1282], ["N", 0.8333, 1.0, 0.1282], ["N", 0.6667, 0.1667, 0.1282], ["N", 0.8333, 0.5, 0.1282], ["N", 0.0, 0.8333, 0.1282], ["N", 1.0, 0.3333, 0.1282], ["Ga", 0.1667, 0.6667, 0.1713], ["Ga", 0.3333, 1.0, 0.1713], ["Ga", 0.1667, 0.1667, 0.1713], ["Ga", 0.3333, 0.5, 0.1713], ["Ga", 0.5, 0.8333, 0.1713], ["Ga", 0.5, 0.3333, 0.1713], ["Ga", 0.6667, 0.6667, 0.1713], ["Ga", 0.8333, 1.0, 0.1713], ["Ga", 0.6667, 0.1667, 0.1713], ["Ga", 0.8333, 0.5, 0.1713], ["Ga", 0.0, 0.8333, 0.1713], ["Ga", 1.0, 0.3333, 0.1713], ["N", 0.0, 0.5, 0.1853], ["N", 0.1667, 0.8333, 0.1853], ["N", 0.0, 0.0, 0.1853], ["N", 0.1667, 0.3333, 0.1853], ["N", 0.3333, 0.6667, 0.1853], ["N", 0.3333, 0.1667, 0.1853], ["N", 0.5, 0.5, 0.1853], ["N", 0.6667, 0.8333, 0.1853], ["N", 0.5, 0.0, 0.1853], ["N", 0.6667, 0.3333, 0.1853], ["N", 0.8333, 0.6667, 0.1853], ["N", 0.8333, 0.1667, 0.1853], ["Ga", 0.0, 0.5, 0.2283], ["Ga", 0.1667, 0.8333, 0.2283], ["Ga", 0.0, 0.0, 0.2283], ["Ga", 0.1667, 0.3333, 0.2283], ["Ga", 0.3333, 0.6667, 0.2283], ["Ga", 0.3333, 0.1667, 0.2283], ["Ga", 0.5, 0.5, 0.2283], ["Ga", 0.6667, 0.8333, 0.2283], ["Ga", 0.5, 0.0, 0.2283], ["Ga", 0.6667, 0.3333, 0.2283], ["Ga", 0.8333, 0.6667, 0.2283], ["Ga", 0.8333, 0.1667, 0.2283], ["N", 0.1667, 0.6667, 0.2424], ["N", 0.3333, 1.0, 0.2424], ["N", 0.1667, 0.1667, 0.2424], ["N", 0.3333, 0.5, 0.2424], ["N", 0.5, 0.8333, 0.2424], ["N", 0.5, 0.3333, 0.2424], ["N", 0.6667, 0.6667, 0.2424], ["N", 0.8333, 1.0, 0.2424], ["N", 0.6667, 0.1667, 0.2424], ["N", 0.8333, 0.5, 0.2424], ["N", 0.0, 0.8333, 0.2424], ["N", 1.0, 0.3333, 0.2424], ["H", 0.3333, 1.0, 0.2648], ["H", 0.1667, 0.1667, 0.2648], ["H", 0.3333, 0.5, 0.2648], ["H", 0.5, 0.8333, 0.2648], ["H", 0.6667, 0.6667, 0.2648], ["H", 0.6667, 0.1667, 0.2648], ["H", 0.8333, 0.5, 0.2648], ["H", 0.0, 0.8333, 0.2648], ["H", 1.0, 0.3333, 0.2648], ["O", 0.9961, 0.496, 0.7655], ["O", 0.5635, 0.1978, 0.7518], ["La", 0.4192, 0.8815, 0.6863], ["O", 0.2431, 0.6969, 0.831], ["La", 0.5304, 0.2515, 0.8034], ["O", 0.5492, 0.9038, 0.7894], ["O", 0.6371, 0.8354, 0.9611], ["O", 0.5917, 0.7223, 0.7361], ["O", 0.372, 0.3215, 0.7815], ["O", 0.5427, 0.5753, 0.8942], ["O", 0.5078, 0.0355, 0.9612], ["Hf", 0.6911, 0.0913, 0.7499], ["O", 0.8004, 0.7364, 0.7712], ["O", 0.8959, 0.803, 0.8339], ["La", 0.2482, 0.148, 0.8713], ["La", 0.05, 0.7382, 0.8598], ["O", 0.3803, 0.3577, 0.7136], ["La", 0.695, 0.6948, 0.9312], ["O", 0.4937, 0.4673, 0.6584], ["Hf", 0.7977, 0.6403, 0.8074], ["O", 0.1405, 0.3564, 0.6573], ["O", 0.2026, 0.5208, 0.9044], ["Hf", 0.7994, 0.4002, 0.7479], ["O", 0.8118, 0.257, 0.7214], ["O", 0.6105, 0.5494, 0.8288], ["O", 0.3186, 0.1761, 0.6564], ["Hf", 0.7944, 0.8714, 0.7434], ["O", 0.4315, 0.8312, 0.9132], ["O", 0.2517, 0.385, 0.8537], ["Hf", 0.9726, 0.167, 0.9347], ["O", 0.4112, 0.0976, 0.7008], ["Hf", 0.357, 0.0331, 0.7446], ["La", 0.0973, 0.9033, 0.935], ["Hf", 0.4374, 0.9681, 0.8847], ["O", 0.6704, 0.3273, 0.8472], ["O", 0.2157, 0.8204, 0.9616], ["Hf", 0.3565, 0.4339, 0.8146], ["O", 0.8043, 0.1439, 0.9598], ["La", 0.8637, 0.4606, 0.9258], ["Hf", 0.3903, 0.8859, 0.8172], ["O", 0.0078, 0.1571, 0.7036], ["La", 0.8381, 0.9262, 0.8649], ["O", 0.7878, 0.9809, 0.9122], ["O", 0.2135, 0.8366, 0.7229], ["Hf", 0.6332, 0.9848, 0.9374], ["O", 0.9823, 0.0086, 0.9584], ["O", 0.5982, 0.1177, 0.907], ["La", 0.135, 0.975, 0.6892], ["Hf", 0.819, 0.5082, 0.6794], ["Hf", 0.4489, 0.7492, 0.7597], ["O", 0.8599, 0.0563, 0.7632], ["O", 0.9599, 0.6103, 0.8144], ["Hf", 0.101, 0.5382, 0.8055], ["O", 0.9448, 0.1521, 0.8542], ["O", 0.3491, 0.6903, 0.6559], ["O", 0.1214, 0.4394, 0.7166], ["La", 0.789, 0.2165, 0.8344], ["O", 0.2952, 0.9465, 0.8517], ["O", 0.53, 0.5143, 0.9592], ["Hf", 0.4771, 0.2951, 0.6839], ["O", 0.3386, 0.6821, 0.7191], ["O", 0.4861, 0.9412, 0.738], ["O", 0.868, 0.6775, 0.9562], ["O", 0.4129, 0.2989, 0.8391], ["La", 0.3377, 0.5156, 0.6845], ["O", 0.2178, 0.8626, 0.658], ["Hf", 0.4837, 0.186, 0.9356], ["O", 0.8894, 0.8693, 0.7078], ["O", 0.171, 0.4003, 0.7958], ["O", 0.0432, 0.5281, 0.9583], ["O", 0.2494, 0.694, 0.7735], ["Hf", 0.2238, 0.6716, 0.9344], ["O", 0.7691, 0.2451, 0.7834], ["O", 0.1318, 0.2238, 0.9039], ["O", 0.5501, 0.9848, 0.847], ["Hf", 0.9796, 0.3074, 0.6866], ["O", 0.006, 0.4267, 0.8438], ["Hf", 0.5977, 0.4521, 0.8696], ["O", 0.4472, 0.5978, 0.7854], ["O", 0.1293, 0.3066, 0.9601], ["O", 0.952, 0.4562, 0.6591], ["O", 0.3382, 0.6234, 0.9603], ["O", 0.8354, 0.1521, 0.6581], ["La", 0.546, 0.4992, 0.7495], ["O", 0.7868, 0.5642, 0.8885], ["O", 0.8496, 0.6667, 0.6568], ["O", 0.7038, 0.4619, 0.7779], ["La", 0.1257, 0.2324, 0.7502], ["O", 0.6544, 0.3371, 0.6578], ["O", 0.1985, 0.0763, 0.7403], ["La", 0.3392, 0.4325, 0.9288], ["O", 0.9834, 0.9883, 0.6542], ["O", 0.0299, 0.9264, 0.885], ["Hf", 0.826, 0.9779, 0.6793], ["O", 0.9397, 0.5592, 0.7163], ["O", 0.7138, 0.977, 0.7151], ["Hf", 0.0848, 0.3575, 0.876], ["O", 0.3556, 0.0072, 0.7902], ["O", 0.6602, 0.332, 0.9568], ["O", 0.3244, 0.1656, 0.9595], ["O", 0.086, 0.7008, 0.9081], ["O", 0.4703, 0.304, 0.9013], ["O", 0.6684, 0.4302, 0.7128], ["Hf", 0.1385, 0.6283, 0.7338], ["O", 0.6545, 0.8526, 0.6567], ["O", 0.9285, 0.2947, 0.9076], ["O", 0.3205, 0.0296, 0.908]]}, "structure_after_r2scan": {"lattice_angstrom": [[9.567, 5.524, 0.0], [-9.567, 5.524, 0.0], [0.0, 0.0, 45.497]], "sites_fractional": [["Ga", 0.9933, 0.4941, 0.6184], ["Ga", 0.1691, 0.8334, 0.6194], ["Ga", 0.9979, 0.9988, 0.6149], ["Ga", 0.1616, 0.3336, 0.618], ["Ga", 0.3298, 0.6666, 0.6167], ["Ga", 0.3286, 0.1692, 0.6167], ["Ga", 0.5006, 0.4968, 0.6185], ["Ga", 0.6625, 0.8331, 0.6173], ["Ga", 0.4977, 0.0005, 0.6074], ["Ga", 0.6628, 0.3339, 0.617], ["Ga", 0.8349, 0.6705, 0.617], ["Ga", 0.8333, 0.1635, 0.6175], ["N", 0.1602, 0.6627, 0.6039], ["N", 0.3309, 0.0024, 0.602], ["N", 0.1633, 0.1693, 0.6024], ["N", 0.3331, 0.4993, 0.6038], ["N", 0.4969, 0.8325, 0.6013], ["N", 0.4981, 0.3316, 0.6021], ["N", 0.6648, 0.6668, 0.6037], ["N", 0.8292, 0.9981, 0.6018], ["N", 0.6679, 0.1683, 0.6033], ["N", 0.8304, 0.4992, 0.603], ["N", 0.0038, 0.8334, 0.6027], ["N", 0.9953, 0.3314, 0.6027], ["Ga", 0.165, 0.6659, 0.5606], ["Ga", 0.3301, 0.0002, 0.5589], ["Ga", 0.1661, 0.1678, 0.5598], ["Ga", 0.3334, 0.4992, 0.5606], ["Ga", 0.4999, 0.8309, 0.5585], ["Ga", 0.4998, 0.3336, 0.5598], ["Ga", 0.6664, 0.6662, 0.5605], ["Ga", 0.8328, 0.9998, 0.5596], ["Ga", 0.6697, 0.1696, 0.5591], ["Ga", 0.8337, 0.5005, 0.5602], ["Ga", 0.0006, 0.8329, 0.56], ["Ga", 0.0001, 0.3337, 0.5601], ["N", 0.0, 0.5, 0.5455], ["N", 0.1667, 0.8333, 0.5455], ["N", 0.0, 0.0, 0.5455], ["N", 0.1667, 0.3333, 0.5455], ["N", 0.3333, 0.6667, 0.5455], ["N", 0.3333, 0.1667, 0.5455], ["N", 0.5, 0.5, 0.5455], ["N", 0.6667, 0.8333, 0.5455], ["N", 0.5, 0.0, 0.5455], ["N", 0.6667, 0.3333, 0.5455], ["N", 0.8333, 0.6667, 0.5455], ["N", 0.8333, 0.1667, 0.5455], ["Ga", 0.0, 0.5, 0.5025], ["Ga", 0.1667, 0.8333, 0.5025], ["Ga", 0.0, 0.0, 0.5025], ["Ga", 0.1667, 0.3333, 0.5025], ["Ga", 0.3333, 0.6667, 0.5025], ["Ga", 0.3333, 0.1667, 0.5025], ["Ga", 0.5, 0.5, 0.5025], ["Ga", 0.6667, 0.8333, 0.5025], ["Ga", 0.5, 0.0, 0.5025], ["Ga", 0.6667, 0.3333, 0.5025], ["Ga", 0.8333, 0.6667, 0.5025], ["Ga", 0.8333, 0.1667, 0.5025], ["N", 0.1667, 0.6667, 0.4885], ["N", 0.3333, 1.0, 0.4885], ["N", 0.1667, 0.1667, 0.4885], ["N", 0.3333, 0.5, 0.4885], ["N", 0.5, 0.8333, 0.4885], ["N", 0.5, 0.3333, 0.4885], ["N", 0.6667, 0.6667, 0.4885], ["N", 0.8333, 1.0, 0.4885], ["N", 0.6667, 0.1667, 0.4885], ["N", 0.8333, 0.5, 0.4885], ["N", 0.0, 0.8333, 0.4885], ["N", 1.0, 0.3333, 0.4885], ["Ga", 0.1667, 0.6667, 0.4454], ["Ga", 0.3333, 1.0, 0.4454], ["Ga", 0.1667, 0.1667, 0.4454], ["Ga", 0.3333, 0.5, 0.4454], ["Ga", 0.5, 0.8333, 0.4454], ["Ga", 0.5, 0.3333, 0.4454], ["Ga", 0.6667, 0.6667, 0.4454], ["Ga", 0.8333, 1.0, 0.4454], ["Ga", 0.6667, 0.1667, 0.4454], ["Ga", 0.8333, 0.5, 0.4454], ["Ga", 0.0, 0.8333, 0.4454], ["Ga", 1.0, 0.3333, 0.4454], ["N", 0.0, 0.5, 0.4314], ["N", 0.1667, 0.8333, 0.4314], ["N", 0.0, 0.0, 0.4314], ["N", 0.1667, 0.3333, 0.4314], ["N", 0.3333, 0.6667, 0.4314], ["N", 0.3333, 0.1667, 0.4314], ["N", 0.5, 0.5, 0.4314], ["N", 0.6667, 0.8333, 0.4314], ["N", 0.5, 0.0, 0.4314], ["N", 0.6667, 0.3333, 0.4314], ["N", 0.8333, 0.6667, 0.4314], ["N", 0.8333, 0.1667, 0.4314], ["Ga", 0.0, 0.5, 0.3884], ["Ga", 0.1667, 0.8333, 0.3884], ["Ga", 0.0, 0.0, 0.3884], ["Ga", 0.1667, 0.3333, 0.3884], ["Ga", 0.3333, 0.6667, 0.3884], ["Ga", 0.3333, 0.1667, 0.3884], ["Ga", 0.5, 0.5, 0.3884], ["Ga", 0.6667, 0.8333, 0.3884], ["Ga", 0.5, 0.0, 0.3884], ["Ga", 0.6667, 0.3333, 0.3884], ["Ga", 0.8333, 0.6667, 0.3884], ["Ga", 0.8333, 0.1667, 0.3884], ["N", 0.1667, 0.6667, 0.3743], ["N", 0.3333, 1.0, 0.3743], ["N", 0.1667, 0.1667, 0.3743], ["N", 0.3333, 0.5, 0.3743], ["N", 0.5, 0.8333, 0.3743], ["N", 0.5, 0.3333, 0.3743], ["N", 0.6667, 0.6667, 0.3743], ["N", 0.8333, 1.0, 0.3743], ["N", 0.6667, 0.1667, 0.3743], ["N", 0.8333, 0.5, 0.3743], ["N", 0.0, 0.8333, 0.3743], ["N", 1.0, 0.3333, 0.3743], ["H", 0.3333, 1.0, 0.3519], ["H", 0.1667, 0.1667, 0.3519], ["H", 0.3333, 0.5, 0.3519], ["H", 0.5, 0.8333, 0.3519], ["H", 0.6667, 0.6667, 0.3519], ["H", 0.6667, 0.1667, 0.3519], ["H", 0.8333, 0.5, 0.3519], ["H", 0.0, 0.8333, 0.3519], ["H", 1.0, 0.3333, 0.3519], ["Ga", 0.009, 0.5036, 0.9988], ["Ga", 0.1776, 0.8303, 0.0012], ["Ga", 0.9988, 0.0024, 0.9995], ["Ga", 0.164, 0.3312, 0.0001], ["Ga", 0.3377, 0.661, 0.0001], ["Ga", 0.3321, 0.1682, 0.0006], ["Ga", 0.5071, 0.5024, 0.9993], ["Ga", 0.6648, 0.834, 0.0013], ["Ga", 0.4988, 0.0033, 0.0015], ["Ga", 0.6682, 0.3345, 0.9986], ["Ga", 0.8425, 0.669, 0.9974], ["Ga", 0.8301, 0.1659, 0.0009], ["N", 0.1725, 0.6636, 0.0152], ["N", 0.3342, 0.0032, 0.0151], ["N", 0.1653, 0.1659, 0.0143], ["N", 0.3361, 0.4941, 0.0142], ["N", 0.4978, 0.8341, 0.0144], ["N", 0.5028, 0.334, 0.0137], ["N", 0.6748, 0.6704, 0.0133], ["N", 0.8329, 0.0002, 0.0145], ["N", 0.6673, 0.1697, 0.0147], ["N", 0.8379, 0.5008, 0.0123], ["N", 0.0078, 0.8365, 0.0124], ["N", 0.9982, 0.333, 0.0139], ["Ga", 0.1673, 0.6658, 0.0574], ["Ga", 0.3334, 0.0007, 0.0575], ["Ga", 0.1665, 0.1666, 0.0569], ["Ga", 0.3337, 0.4988, 0.0568], ["Ga", 0.4991, 0.8332, 0.0572], ["Ga", 0.5007, 0.3336, 0.0566], ["Ga", 0.6682, 0.667, 0.0565], ["Ga", 0.8335, 0.0002, 0.0572], ["Ga", 0.667, 0.1678, 0.0572], ["Ga", 0.834, 0.5001, 0.0559], ["Ga", 0.0008, 0.8337, 0.0561], ["Ga", 0.9998, 0.3338, 0.0568], ["N", 0.0, 0.5, 0.0712], ["N", 0.1667, 0.8333, 0.0712], ["N", 0.0, 0.0, 0.0712], ["N", 0.1667, 0.3333, 0.0712], ["N", 0.3333, 0.6667, 0.0712], ["N", 0.3333, 0.1667, 0.0712], ["N", 0.5, 0.5, 0.0712], ["N", 0.6667, 0.8333, 0.0712], ["N", 0.5, 0.0, 0.0712], ["N", 0.6667, 0.3333, 0.0712], ["N", 0.8333, 0.6667, 0.0712], ["N", 0.8333, 0.1667, 0.0712], ["Ga", 0.0, 0.5, 0.1142], ["Ga", 0.1667, 0.8333, 0.1142], ["Ga", 0.0, 0.0, 0.1142], ["Ga", 0.1667, 0.3333, 0.1142], ["Ga", 0.3333, 0.6667, 0.1142], ["Ga", 0.3333, 0.1667, 0.1142], ["Ga", 0.5, 0.5, 0.1142], ["Ga", 0.6667, 0.8333, 0.1142], ["Ga", 0.5, 0.0, 0.1142], ["Ga", 0.6667, 0.3333, 0.1142], ["Ga", 0.8333, 0.6667, 0.1142], ["Ga", 0.8333, 0.1667, 0.1142], ["N", 0.1667, 0.6667, 0.1282], ["N", 0.3333, 1.0, 0.1282], ["N", 0.1667, 0.1667, 0.1282], ["N", 0.3333, 0.5, 0.1282], ["N", 0.5, 0.8333, 0.1282], ["N", 0.5, 0.3333, 0.1282], ["N", 0.6667, 0.6667, 0.1282], ["N", 0.8333, 1.0, 0.1282], ["N", 0.6667, 0.1667, 0.1282], ["N", 0.8333, 0.5, 0.1282], ["N", 0.0, 0.8333, 0.1282], ["N", 1.0, 0.3333, 0.1282], ["Ga", 0.1667, 0.6667, 0.1713], ["Ga", 0.3333, 1.0, 0.1713], ["Ga", 0.1667, 0.1667, 0.1713], ["Ga", 0.3333, 0.5, 0.1713], ["Ga", 0.5, 0.8333, 0.1713], ["Ga", 0.5, 0.3333, 0.1713], ["Ga", 0.6667, 0.6667, 0.1713], ["Ga", 0.8333, 1.0, 0.1713], ["Ga", 0.6667, 0.1667, 0.1713], ["Ga", 0.8333, 0.5, 0.1713], ["Ga", 0.0, 0.8333, 0.1713], ["Ga", 1.0, 0.3333, 0.1713], ["N", 0.0, 0.5, 0.1853], ["N", 0.1667, 0.8333, 0.1853], ["N", 0.0, 0.0, 0.1853], ["N", 0.1667, 0.3333, 0.1853], ["N", 0.3333, 0.6667, 0.1853], ["N", 0.3333, 0.1667, 0.1853], ["N", 0.5, 0.5, 0.1853], ["N", 0.6667, 0.8333, 0.1853], ["N", 0.5, 0.0, 0.1853], ["N", 0.6667, 0.3333, 0.1853], ["N", 0.8333, 0.6667, 0.1853], ["N", 0.8333, 0.1667, 0.1853], ["Ga", 0.0, 0.5, 0.2283], ["Ga", 0.1667, 0.8333, 0.2283], ["Ga", 0.0, 0.0, 0.2283], ["Ga", 0.1667, 0.3333, 0.2283], ["Ga", 0.3333, 0.6667, 0.2283], ["Ga", 0.3333, 0.1667, 0.2283], ["Ga", 0.5, 0.5, 0.2283], ["Ga", 0.6667, 0.8333, 0.2283], ["Ga", 0.5, 0.0, 0.2283], ["Ga", 0.6667, 0.3333, 0.2283], ["Ga", 0.8333, 0.6667, 0.2283], ["Ga", 0.8333, 0.1667, 0.2283], ["N", 0.1667, 0.6667, 0.2424], ["N", 0.3333, 1.0, 0.2424], ["N", 0.1667, 0.1667, 0.2424], ["N", 0.3333, 0.5, 0.2424], ["N", 0.5, 0.8333, 0.2424], ["N", 0.5, 0.3333, 0.2424], ["N", 0.6667, 0.6667, 0.2424], ["N", 0.8333, 1.0, 0.2424], ["N", 0.6667, 0.1667, 0.2424], ["N", 0.8333, 0.5, 0.2424], ["N", 0.0, 0.8333, 0.2424], ["N", 1.0, 0.3333, 0.2424], ["H", 0.3333, 1.0, 0.2648], ["H", 0.1667, 0.1667, 0.2648], ["H", 0.3333, 0.5, 0.2648], ["H", 0.5, 0.8333, 0.2648], ["H", 0.6667, 0.6667, 0.2648], ["H", 0.6667, 0.1667, 0.2648], ["H", 0.8333, 0.5, 0.2648], ["H", 0.0, 0.8333, 0.2648], ["H", 1.0, 0.3333, 0.2648], ["O", 0.9982, 0.4996, 0.7654], ["O", 0.5657, 0.1998, 0.7518], ["La", 0.4182, 0.8837, 0.6864], ["O", 0.2459, 0.6994, 0.8308], ["La", 0.5327, 0.2541, 0.8034], ["O", 0.5529, 0.9104, 0.7886], ["O", 0.6384, 0.8363, 0.9612], ["O", 0.594, 0.7248, 0.7366], ["O", 0.3768, 0.3278, 0.7818], ["O", 0.5442, 0.5771, 0.894], ["O", 0.5107, 0.0358, 0.9613], ["Hf", 0.692, 0.0916, 0.75], ["O", 0.8054, 0.7411, 0.7718], ["O", 0.8895, 0.7953, 0.8354], ["La", 0.2507, 0.1472, 0.8714], ["La", 0.0504, 0.7375, 0.8599], ["O", 0.3818, 0.36, 0.7136], ["La", 0.7001, 0.6972, 0.9305], ["O", 0.4957, 0.4697, 0.6585], ["Hf", 0.7972, 0.6388, 0.8073], ["O", 0.1423, 0.3574, 0.6577], ["O", 0.2049, 0.5206, 0.9049], ["Hf", 0.8012, 0.4011, 0.7478], ["O", 0.8136, 0.2586, 0.7212], ["O", 0.6072, 0.5473, 0.8284], ["O", 0.3195, 0.1783, 0.6565], ["Hf", 0.7969, 0.873, 0.7436], ["O", 0.4329, 0.8321, 0.9133], ["O", 0.2623, 0.3959, 0.8546], ["Hf", 0.9759, 0.1684, 0.9346], ["O", 0.4117, 0.1005, 0.701], ["Hf", 0.3589, 0.0353, 0.7448], ["La", 0.0986, 0.903, 0.9348], ["Hf", 0.4401, 0.9683, 0.8845], ["O", 0.6745, 0.3323, 0.8472], ["O", 0.2166, 0.8203, 0.9618], ["Hf", 0.3625, 0.4397, 0.8151], ["O", 0.8069, 0.1445, 0.9598], ["La", 0.8653, 0.4592, 0.9256], ["Hf", 0.3915, 0.8885, 0.817], ["O", 0.0074, 0.1583, 0.7038], ["La", 0.8437, 0.9326, 0.8648], ["O", 0.7907, 0.9803, 0.9124], ["O", 0.2135, 0.8394, 0.7233], ["Hf", 0.6355, 0.9851, 0.9371], ["O", 0.9843, 0.0088, 0.9585], ["O", 0.6005, 0.1176, 0.9069], ["La", 0.137, 0.9794, 0.6897], ["Hf", 0.8191, 0.5086, 0.6794], ["Hf", 0.4503, 0.7522, 0.7597], ["O", 0.862, 0.0573, 0.7637], ["O", 0.9588, 0.6089, 0.8147], ["Hf", 0.1036, 0.5415, 0.8054], ["O", 0.9542, 0.159, 0.8534], ["O", 0.3485, 0.6915, 0.656], ["O", 0.1222, 0.4412, 0.7168], ["La", 0.7935, 0.2214, 0.8345], ["O", 0.2974, 0.9484, 0.8514], ["O", 0.5328, 0.5174, 0.9592], ["Hf", 0.4782, 0.2968, 0.6841], ["O", 0.3396, 0.684, 0.7193], ["O", 0.4865, 0.9436, 0.7377], ["O", 0.8694, 0.6789, 0.9567], ["O", 0.4133, 0.2976, 0.8394], ["La", 0.3388, 0.5175, 0.6849], ["O", 0.2168, 0.8646, 0.6581], ["Hf", 0.4859, 0.1858, 0.9355], ["O", 0.8919, 0.8712, 0.708], ["O", 0.1737, 0.403, 0.7964], ["O", 0.0433, 0.5273, 0.9586], ["O", 0.2511, 0.6975, 0.7735], ["Hf", 0.2255, 0.6715, 0.9342], ["O", 0.7724, 0.2477, 0.7832], ["O", 0.1341, 0.2232, 0.9039], ["O", 0.5529, 0.9883, 0.8466], ["Hf", 0.9806, 0.309, 0.687], ["O", 0.0105, 0.4315, 0.8443], ["Hf", 0.5976, 0.4529, 0.8697], ["O", 0.4493, 0.6045, 0.7862], ["O", 0.1316, 0.3066, 0.9601], ["O", 0.9526, 0.4578, 0.6592], ["O", 0.3377, 0.624, 0.9607], ["O", 0.8373, 0.1539, 0.6583], ["La", 0.5483, 0.5024, 0.7495], ["O", 0.7847, 0.5617, 0.8895], ["O", 0.8463, 0.6659, 0.657], ["O", 0.7058, 0.4636, 0.7776], ["La", 0.1266, 0.2345, 0.751], ["O", 0.6547, 0.3358, 0.658], ["O", 0.2002, 0.0789, 0.7409], ["La", 0.3423, 0.4323, 0.9283], ["O", 0.9833, 0.9885, 0.6544], ["O", 0.0317, 0.9259, 0.8856], ["Hf", 0.827, 0.9792, 0.6796], ["O", 0.9409, 0.5605, 0.716], ["O", 0.7162, 0.9778, 0.7156], ["Hf", 0.0903, 0.3604, 0.8756], ["O", 0.3577, 0.0108, 0.7901], ["O", 0.6616, 0.3317, 0.9571], ["O", 0.3286, 0.1669, 0.9597], ["O", 0.0844, 0.6978, 0.9084], ["O", 0.4718, 0.3054, 0.9016], ["O", 0.6684, 0.4307, 0.7127], ["Hf", 0.1392, 0.6307, 0.7337], ["O", 0.6547, 0.8566, 0.6568], ["O", 0.9321, 0.2948, 0.9073], ["O", 0.3234, 0.0295, 0.9081]]}, "definitions": "The barrier for holes is the channel's valence edge less the insulator's, and that for electrons is the insulator's conduction edge less the channel's. By our own rule, the glass's valence edge passes over one filled level for every 20 anions, which in oxides usually puts it 0.2 to 0.7 eV under the highest, and with nitrogen can put it further. Its conduction edge passes over up to as many empty levels that are spread over fewer than ten atoms.", "run_times": ["r²SCAN and HSE06 on the channel's crystal (4 atoms): 11 s on 16 vCPUs (Intel Xeon).", "melt, quench and vibrations of the glass with PET-MAD, 6 runs (98 atoms): 1,473 to 1,861 s each on 4 vCPUs (AMD EPYC).", "r²SCAN relaxation of the glass in the DFT code, 6 runs (98 atoms): 194 to 507 s each on 16 vCPUs (AMD EPYC, Intel Xeon).", "levels of the glass in the DFT code, once with HSE06 and twice with dielectric-dependent PBE0, 6 runs (98 atoms): 481 to 1,260 s each on 16 vCPUs (AMD EPYC, Intel Xeon).", "melt and quench of the insulator on the channel with PET-MAD, 10 runs (275 atoms): 713 to 2,012 s each on 16 vCPUs (AMD EPYC, Intel Xeon).", "r²SCAN relaxation of the stack in the DFT code, 10 runs (365 atoms): 446 to 1,000 s each on 16 vCPUs (AMD EPYC, Intel Xeon)."]}